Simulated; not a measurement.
{"formula": "Ti4Nb5In2", "space_group": "C2/m", "property": "orbital make-up of the electronic states", "method": {"name": "r²SCAN, with Löwdin's projections of the states", "program": "our DFT code", "known_error": "In our tests on 61 crystals, our DFT code and VASP agreed within 0.05 eV on a centre and 1 point on a share nine times in ten, but another choice of orbitals often changes a share by 10 to 60% of itself, and typically moves a centre by 0.1 eV, or by 0.3 for an early metal's d and 0.7 for a metal's p."}, "notes": ["Our DFT code projects the states on free atoms' orbitals, made orthogonal by Löwdin's method, and our own script averages over energy, so counts and shares are approximate.", "A shell's centre is the mean energy of the middle 80% of its filled states, over all its element's atoms, and its marks are the means around their 10% and 90% points. Its count includes its share of the bonds, so a formally empty shell has one too.", "Energies are from the Fermi level, and states are counted down to −17 eV. A shell may have gaps between its marks, so its centre is a mean and needn't be a level. Weight in a distant band can pull a mark far out, and the centre too.", "Densities of states are of both spins, and are converged to about 5%, except beside narrow peaks and in dips. Those at the Fermi level are averaged over about 0.1 eV, so beside a steep edge they take in its tail.", "The rest of the states lies in shells that aren't named, such as most elements' outer s, or in no orbital, as between the atoms. Most metals' empty p shells aren't projected on, so their neighbours' counts and shares take in part of that weight.", "These states are calculated without spin–orbit coupling, which would split In 5p."], "structure": {"cell": {"a": 10.466, "b": 3.399, "c": 11.684, "beta": 105.54}, "sites": [["Ti", "4i", 0.0968, 0, 0.6214], ["Ti", "4i", 0.2973, 0, 0.9118], ["Nb", "2a", 0, 0, 0], ["Nb", "4i", 0.1769, 0, 0.2761], ["Nb", "4i", 0.3631, 0, 0.5521], ["In", "4i", 0.4364, 0, 0.1844]], "relaxed_in": "r²SCAN", "starting_structure": "a calculated one from the Alexandria database"}, "values": {"filled_shells": {"Ti 3d": {"electrons_per_atom": 2.8, "centre_eV": -1.24, "lower_mark_eV": -2.9, "upper_mark_eV": -0.2}, "Nb 4d": {"electrons_per_atom": 4.4, "centre_eV": -1.58, "lower_mark_eV": -3.2, "upper_mark_eV": -0.4}, "In 5s": {"electrons_per_atom": 1.1, "centre_eV": -6.22, "lower_mark_eV": -7.6, "upper_mark_eV": -2.9}, "In 5p": {"electrons_per_atom": 2.5, "centre_eV": -2.48, "lower_mark_eV": -4.9, "upper_mark_eV": -0.5}}, "states_at_the_fermi_level_per_eV_per_atom": 0.87, "mean_states_per_eV_per_atom_in_ranges_from_the_fermi_level": {"−1.5 to 0 eV": 1.32, "−0.3 to 0 eV": 1.06, "0 to 0.3 eV": 0.91, "0 to 1.5 eV": 0.84}, "shares_at_the_fermi_level_percent": {"Ti 3d": 43, "Nb 4d": 39, "In 5p": 7, "the rest": 10}, "states_at_the_fermi_level_per_eV_per_atom_of_its_element": {"Ti 3d": 1.03, "Nb 4d": 0.76, "In 5s": 0.024, "In 5p": 0.36}}, "ground_state": {"method": "r²SCAN", "program": "our DFT code", "energy_above_hull_meV_per_atom": 71, "magnetic_order": "none"}, "notes_on_the_results": {"notes": ["Within 1.5 eV of the Fermi level the density of states, per eV and atom and averaged over about 0.1 eV, is highest (1.61) at −1.15 eV. It stays above half of that from −1.98 to +0.88 eV, which reaches beyond those 1.5 eV. Within 1.5 eV of the Fermi level it is lowest (0.66) at +1.35 eV."]}, "run_times": {"this_property": ["Our DFT code, r²SCAN single point with density of states (11 atoms, 11×11×11 k-mesh, 21×21×21 k-mesh for the density of states): 2.8 min on 16 vCPUs (AMD EPYC)."]}}